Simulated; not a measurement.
{"formula": "CsB3O5", "space_group": "P2_12_12_1", "property": "relaxed structure and formation energy", "method": {"name": "r²SCAN", "program": "dft", "known_error": "On oxides and halides in our tests, it missed measured formation enthalpies by 0.07 eV per atom and volumes by 1% on average. Its competing phases and elements may have used any of our builds. Put on one zero, their energies agreed within 0.13 meV per atom in nine of ten, but about one magnetic run in fifty ended in another state."}, "notes": ["A learned potential took the relaxation's first steps, and DFT finished it. No distortion of lower symmetry was looked for, except any that an order of spins or orbitals brings, so the crystal may be unstable against one.", "The hull is built from a list of measured and predicted phases of these elements, in the same method. Most of those were relaxed by a learned potential and then loosely by DFT, which in a few left the potential's cell as it was.", "A label such as B1 counts that element's sites, in the structure's order.", "The formation energy is relative to bcc Cs, α-rhombohedral B and O₂ molecules.", "Our list of phases has no other structure of this formula, so none was compared.", "The gap in r²SCAN is typically 20 to 30% too narrow, by our tests."], "values": {"formation_energy_eV_per_atom": -2.592, "energy_above_hull_meV_per_atom": 0, "cohesive_energy_eV_per_atom": 6.31, "band_gap_eV": 6.13, "gap_is_direct": false, "least_direct_gap_eV": 6.15, "density_g_per_cm3": 3.31, "volume_Å3_per_atom": 13.67, "magnetic_order": "none", "dimensions_of_bonding": 3, "is_polar": false, "nearest_neighbours_Å": {"B–O": 1.35, "Cs–O": 3.03}, "neighbours": {"Cs": "9 O at 3.03 to 3.65 Å [2 more O at 3.88 to 3.93 Å]", "B1 and B3": "3 O at 1.35 to 1.40 Å", "B2": "4 O (3 at 1.47 and 1 at 1.48 Å)", "O1": "2 B at 1.35 and 1.47 Å (123° apart) and 2 Cs at 3.03 and 3.61 Å", "O2 and O3": "2 B at 1.35 to 1.48 Å (120 to 126° apart) and 2 Cs at 3.23 to 3.65 Å", "O4": "2 B at 1.37 and 1.47 Å (118° apart) and 2 Cs at 3.11 and 3.16 Å", "O5": "2 B at 1.36 and 1.47 Å (123° apart) and 1 Cs at 3.35 Å"}, "shortest_distances_of_other_pairs_Å": {"Cs–B": 3.52, "Cs–Cs": 3.96}, "lowest_mixture_of_other_formulas": [{"formula": "CsB5O8", "space_group": "Pbca", "share_of_atoms": 0.518, "formation_energy_eV_per_atom": -2.592, "structure_is_from": "the Materials Project"}, {"formula": "Cs2B4O7", "space_group": "P-1", "share_of_atoms": 0.481, "formation_energy_eV_per_atom": -2.551, "structure_is_by_analogy": true}], "energy_above_that_mixture_meV_per_atom": -19}, "measured": ["Measured at an unlisted temperature: a = 6.213 Å, b = 8.521 Å and c = 9.170 Å (Krogh-Moe, Acta Crystallographica B, 1974; COD 2105428). The relaxed volume is 1.4% larger. In the measured cell, the relaxed fractional coordinates put every atom within 0.10 Å of its measured place.", "Measured: density 3.357 g/cm³ (single crystal, calculated from X-ray cell).", "Measured: density 3.357 g/cm³ (single crystal).", "Measured: optical gap 7.42 eV (absorption edge).", "Measured: volume 13.35 Å³/atom (diffraction).", "Measured: volume 13.49 Å³/atom (diffraction)."], "structure": {"cell": {"a": 6.047, "b": 8.48, "c": 9.599}, "sites": [["Cs", "4a", 0.0072, 0.2359, 0.1326], ["B", "4a", 0.0306, 0.9255, 0.8038], ["B", "4a", 0.071, 0.1472, 0.6445], ["B", "4a", 0.2364, 0.6275, 0.033], ["O", "4a", 0.0447, 0.7697, 0.7745], ["O", "4a", 0.0891, 0.5619, 0.944], ["O", "4a", 0.1277, 0.4804, 0.6026], ["O", "4a", 0.1682, 0.03, 0.7387], ["O", "4a", 0.2502, 0.2159, 0.5608]], "relaxed_in": "r²SCAN", "before_relaxation": {"source": "a measured one from the Crystallography Open Database", "space_group": "P2_12_12_1", "cell": {"a": 6.213, "b": 8.521, "c": 9.17}, "sites": [["Cs", "4a", 0.0196, 0.2412, 0.1293], ["B", "4a", 0.0288, 0.9247, 0.8051], ["B", "4a", 0.0755, 0.149, 0.6477], ["B", "4a", 0.2342, 0.629, 0.0306], ["O", "4a", 0.0376, 0.772, 0.7672], ["O", "4a", 0.0857, 0.5656, 0.9435], ["O", "4a", 0.127, 0.4786, 0.5974], ["O", "4a", 0.1679, 0.0306, 0.7449], ["O", "4a", 0.248, 0.2147, 0.5589]]}}, "notes_on_the_results": {"notes": ["Through their 3 O, B1 and B3 each share corners with 3 B (B–O–B 118 to 126°). Through its 4 O, B2 shares corners with 4 B (B–O–B 118 to 126°). That count leaves out Cs.", "The relaxed crystal is itself among the listed phases, one from the Materials Project, and the Materials Project or the COD lists a sample in its space group.", "No moments survive from a start with parallel spins.", "The band gap is indirect, from a point near k = (0, 0.23, 0) to Γ. At their nearest, the two edges' k-points lie 0.17 Å⁻¹ apart. The least direct gap lies at Γ. Here k is in the reciprocal axes of the conventional cell."]}, "run_times": {"relaxation_and_ground_state": ["The learned potential PET-MAD, first guess at the structure, which DFT may not use (36 atoms): 16 s on 4 vCPUs (Intel Xeon).", "r²SCAN single point, 2 runs (36 atoms): 15 s (24 k-points, spin-polarised) and 18 s (72 k-points) on 16 vCPUs (AMD EPYC).", "r²SCAN relaxation (36 atoms, 24 k-points, 9 steps): 35 s on 16 vCPUs (Intel Xeon).", "r²SCAN single point with band energies, 2 runs (36 atoms, 24 k-points): 12 s (bands at 11 k-points) and 28 s (bands at 58 k-points) on 16 vCPUs (AMD EPYC).", "Together these used 30 vCPU-minutes."]}}